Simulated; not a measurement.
{"formula": "CsVO3", "space_group": "Pbcm", "property": "infrared spectrum", "method": {"name": "r²SCAN, from the harmonic vibrations at Γ and the Born charges", "program": "dft", "known_error": "In our tests of r²SCAN on 200 measured infrared and Raman lines of 41 crystals, half of the frequencies were within 1.6% and nine in ten within 7%, soft ones worst, but no intensity was compared with a measurement."}, "notes": ["By symmetry, the optical modes are 9Ag + 10B1g + 6B2g + 5B3g, seen in Raman spectra alone; 5B1u + 9B2u + 8B3u, seen in infrared spectra alone; and 5Au, seen in neither.", "Only a few kinds of bond are examined in naming a mode's motion, so it may also stretch others.", "The lines are at their harmonic, transverse frequencies. Stability away from Γ wasn't calculated. Intensities are areas, averaged over directions and for a mole of the formula as it's written. A relative one has the largest as 100, and is null where symmetry forbids the line. Brackets give the direction of the field that is absorbed. Only the main shares of the kinetic energy are given.", "The remaining notes are on the crystal's structure and ground state.", "In a chromate or an alkali metal's vanadate, the gap in r²SCAN can be too wide, as four were by 15 to 23% in our tests."], "caution": "The crystal's structure or ground state is in some doubt; see the notes after the results.", "values": {"infrared_active_lines": 22, "strongest_line_cm-1": 687, "its_intensity_km_per_mol": 1587, "total_intensity_km_per_mol": 3427, "highest_polar_longitudinal_frequency_cm-1": 999, "lines": [{"frequency_cm-1": 35, "symmetry": "Ag", "relative_intensity": null, "raman_active": true, "kinetic_energy": "Cs 70%, V 16%"}, {"frequency_cm-1": 41, "symmetry": "B1g", "relative_intensity": null, "raman_active": true, "kinetic_energy": "Cs 88%"}, {"frequency_cm-1": 42, "symmetry": "Au", "relative_intensity": null, "raman_active": false, "kinetic_energy": "Cs 92%"}, {"frequency_cm-1": 46, "symmetry": "B2g", "relative_intensity": null, "raman_active": true, "kinetic_energy": "Cs 51%, V 26%, O 23%"}, {"frequency_cm-1": 54, "symmetry": "B2u (∥ b)", "relative_intensity": 0, "raman_active": false, "kinetic_energy": "Cs 96%"}, {"frequency_cm-1": 59, "symmetry": "Ag", "relative_intensity": null, "raman_active": true, "kinetic_energy": "Cs 71%, O 16%"}, {"frequency_cm-1": 65, "symmetry": "B3g", "relative_intensity": null, "raman_active": true, "kinetic_energy": "Cs 89%"}, {"frequency_cm-1": 66, "symmetry": "B1u (∥ c)", "relative_intensity": 2, "raman_active": false, "kinetic_energy": "O 42%, Cs 36%, V 21%"}, {"frequency_cm-1": 70, "symmetry": "B1g", "relative_intensity": null, "raman_active": true, "kinetic_energy": "Cs 58%, O 22%, V 19%"}, {"frequency_cm-1": 72, "symmetry": "B3u (∥ a)", "relative_intensity": 1, "raman_active": false, "kinetic_energy": "Cs 79%"}, {"frequency_cm-1": 83, "symmetry": "B2g", "relative_intensity": null, "raman_active": true, "kinetic_energy": "Cs 45%, V 29%, O 26%"}, {"frequency_cm-1": 85, "symmetry": "B2u (∥ b)", "relative_intensity": 0, "raman_active": false, "kinetic_energy": "O 73%, V 24%"}, {"frequency_cm-1": 90, "symmetry": "Ag", "relative_intensity": null, "raman_active": true, "kinetic_energy": "Cs 43%, O 36%, V 21%"}, {"frequency_cm-1": 92, "symmetry": "B1g", "relative_intensity": null, "raman_active": true, "kinetic_energy": "Cs 53%, V 24%, O 23%"}, {"frequency_cm-1": 94, "symmetry": "B3u (∥ a)", "relative_intensity": 2, "raman_active": false, "kinetic_energy": "Cs 59%, O 22%, V 19%"}, {"frequency_cm-1": 97, "symmetry": "B2u (∥ b)", "relative_intensity": 2, "raman_active": false, "kinetic_energy": "Cs 42%, O 30%, V 28%"}, {"frequency_cm-1": 98, "symmetry": "B1g", "relative_intensity": null, "raman_active": true, "kinetic_energy": "O 68%, V 32%"}, {"frequency_cm-1": 102, "symmetry": "B1u (∥ c)", "relative_intensity": 0, "raman_active": false, "kinetic_energy": "O 84%"}, {"frequency_cm-1": 111, "symmetry": "B3g", "relative_intensity": null, "raman_active": true, "kinetic_energy": "O 81%"}, {"frequency_cm-1": 112, "symmetry": "Au", "relative_intensity": null, "raman_active": false, "kinetic_energy": "O 83%"}, {"frequency_cm-1": 126, "symmetry": "B2g", "relative_intensity": null, "raman_active": true, "kinetic_energy": "O 96%"}, {"frequency_cm-1": 128, "symmetry": "Ag", "relative_intensity": null, "raman_active": true, "kinetic_energy": "O 74%, Cs 16%"}, {"frequency_cm-1": 131, "symmetry": "B3u (∥ a)", "relative_intensity": 0, "raman_active": false, "kinetic_energy": "O 86%"}, {"frequency_cm-1": 184, "symmetry": "Au", "relative_intensity": null, "raman_active": false, "kinetic_energy": "O 97%"}, {"frequency_cm-1": 219, "symmetry": "B1u (∥ c)", "relative_intensity": 0, "raman_active": false, "kinetic_energy": "O 99%"}, {"frequency_cm-1": 222, "symmetry": "B2g", "relative_intensity": null, "raman_active": true, "kinetic_energy": "O 98%"}, {"frequency_cm-1": 223, "symmetry": "B3g", "relative_intensity": null, "raman_active": true, "kinetic_energy": "O 95%"}, {"frequency_cm-1": 230, "symmetry": "B2u (∥ b)", "relative_intensity": 0, "raman_active": false, "kinetic_energy": "O 63%, V 36%"}, {"frequency_cm-1": 234, "symmetry": "B1g", "relative_intensity": null, "raman_active": true, "kinetic_energy": "O 66%, V 34%"}, {"frequency_cm-1": 243, "symmetry": "Ag", "relative_intensity": null, "raman_active": true, "kinetic_energy": "O 61%, V 39%"}, {"frequency_cm-1": 243, "symmetry": "B3u (∥ a)", "relative_intensity": 0, "raman_active": false, "kinetic_energy": "O 58%, V 42%"}, {"frequency_cm-1": 335, "symmetry": "B1u (∥ c)", "relative_intensity": 5, "raman_active": false, "kinetic_energy": "O 73%, V 27%"}, {"frequency_cm-1": 335, "symmetry": "B1g", "relative_intensity": null, "raman_active": true, "kinetic_energy": "O 96%"}, {"frequency_cm-1": 336, "symmetry": "Au", "relative_intensity": null, "raman_active": false, "kinetic_energy": "O 92%"}, {"frequency_cm-1": 336, "symmetry": "B3g", "relative_intensity": null, "raman_active": true, "kinetic_energy": "O 93%"}, {"frequency_cm-1": 340, "symmetry": "B2u (∥ b)", "relative_intensity": 0, "raman_active": false, "kinetic_energy": "O 94%"}, {"frequency_cm-1": 348, "symmetry": "B2g", "relative_intensity": null, "raman_active": true, "kinetic_energy": "O 75%, V 25%"}, {"frequency_cm-1": 360, "symmetry": "Ag", "relative_intensity": null, "raman_active": true, "kinetic_energy": "O 92%"}, {"frequency_cm-1": 363, "symmetry": "B3u (∥ a)", "relative_intensity": 0, "raman_active": false, "kinetic_energy": "O 93%"}, {"frequency_cm-1": 383, "symmetry": "B1g", "relative_intensity": null, "raman_active": true, "kinetic_energy": "O 82%, V 18%"}, {"frequency_cm-1": 383, "symmetry": "B2u (∥ b)", "relative_intensity": 0, "raman_active": false, "kinetic_energy": "O 80%, V 20%"}, {"frequency_cm-1": 480, "symmetry": "Ag", "relative_intensity": null, "raman_active": true, "kinetic_energy": "O 61%, V 39%"}, {"frequency_cm-1": 481, "symmetry": "B3u (∥ a)", "relative_intensity": 2, "raman_active": false, "kinetic_energy": "O 61%, V 39%"}, {"frequency_cm-1": 529, "symmetry": "Au", "relative_intensity": null, "raman_active": false, "kinetic_energy": "V 79%, O 21%"}, {"frequency_cm-1": 531, "symmetry": "B3g", "relative_intensity": null, "raman_active": true, "kinetic_energy": "V 78%, O 22%"}, {"frequency_cm-1": 687, "symmetry": "B2g", "relative_intensity": null, "raman_active": true, "kinetic_energy": "O 81%, V 19%", "motion": "stretches V–O"}, {"frequency_cm-1": 687, "symmetry": "B1u (∥ c)", "relative_intensity": 100, "raman_active": false, "kinetic_energy": "O 81%, V 19%", "motion": "stretches V–O"}, {"frequency_cm-1": 860, "symmetry": "B2u (∥ b)", "relative_intensity": 42, "raman_active": false, "kinetic_energy": "O 78%, V 22%", "motion": "stretches V–O"}, {"frequency_cm-1": 896, "symmetry": "B1g", "relative_intensity": null, "raman_active": true, "kinetic_energy": "O 78%, V 22%", "motion": "stretches V–O"}, {"frequency_cm-1": 924, "symmetry": "B2u (∥ b)", "relative_intensity": 5, "raman_active": false, "kinetic_energy": "O 69%, V 31%", "motion": "stretches V–O"}, {"frequency_cm-1": 933, "symmetry": "B1g", "relative_intensity": null, "raman_active": true, "kinetic_energy": "O 87%", "motion": "stretches V–O"}, {"frequency_cm-1": 934, "symmetry": "B3u (∥ a)", "relative_intensity": 43, "raman_active": false, "kinetic_energy": "O 68%, V 32%", "motion": "stretches V–O"}, {"frequency_cm-1": 938, "symmetry": "Ag", "relative_intensity": null, "raman_active": true, "kinetic_energy": "O 68%, V 32%", "motion": "stretches V–O"}, {"frequency_cm-1": 945, "symmetry": "B2u (∥ b)", "relative_intensity": 9, "raman_active": false, "kinetic_energy": "O 91%", "motion": "stretches V–O"}, {"frequency_cm-1": 973, "symmetry": "B1g", "relative_intensity": null, "raman_active": true, "kinetic_energy": "O 72%, V 28%", "motion": "stretches V–O"}, {"frequency_cm-1": 976, "symmetry": "Ag", "relative_intensity": null, "raman_active": true, "kinetic_energy": "O 78%, V 22%", "motion": "stretches V–O"}, {"frequency_cm-1": 986, "symmetry": "B3u (∥ a)", "relative_intensity": 0, "raman_active": false, "kinetic_energy": "O 78%, V 22%", "motion": "stretches V–O"}]}, "structure": {"cell": {"a": 5.458, "b": 12.305, "c": 5.783}, "sites": [["Cs", "4d", 0.0859, 0.0977, 0.25], ["V", "4d", 0.4494, 0.8279, 0.25], ["O", "4c", 0.4588, 0.25, 0], ["O", "4d", 0.1514, 0.8471, 0.25], ["O", "4d", 0.4102, 0.4451, 0.25]], "relaxed_in": "r²SCAN", "starting_structure": "a measured one from the Crystallography Open Database"}, "ground_state": {"method": "r²SCAN", "program": "dft", "energy_above_hull_meV_per_atom": 0, "magnetic_order": "none"}, "notes_on_the_results": {"notes": ["The Born charges, as means over directions and each element's atoms, are 1.39 for Cs, 3.67 for V and −1.69 for O. A line's dipole needn't follow from the mean Born charges, since their principal values run from 3.13 to 4.50 for V and from −4.93 to −0.75 for O.", "The remaining notes are on the crystal's structure and ground state.", "Learned potentials relaxed some other structures of this formula and put them higher, and DFT didn't calculate them, so one may still be lower."]}, "run_times": {"this_property": ["r²SCAN DFPT Γ-point phonons, permittivity and Born charges with their ground state (20 atoms, 24 k-points, further k-points of its own for the field's response): 36 s on 16 vCPUs (AMD EPYC)."]}}